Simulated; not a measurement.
{"material": "amorphous W₉₀Si₁₀", "nominal_atomic_percent": {"Si": 10.0, "W": 90.0}, "how_its_cells_were_made": "The learned potential PET-MAD-S 1.6 cooled 6 melts of about 100 atoms (starting temperature 3400 to 3800 K) at 37 to 42 K/ps, with its pressure corrected to DFT's, to 45% of their starting temperature, and then to 300 K in a few ps. VASP, in r²SCAN at one k-point, without spin, then relaxed each glass's atoms and volume at 0 K. So fast a quench leaves more disorder than a real glass has, and the composition may really crystallise or unmix.", "cell": "Number 6 of 6. One cell's values scatter about the glass's.", "atoms_in_the_cell": {"Si": 10, "W": 90}, "structure": {"method": "A learned potential's quench, relaxed in r²SCAN by VASP.", "cubic_cell_side_angstrom": 11.703, "positions_angstrom": {"Si": [[5.83, 4.27, 11.61], [10.84, 5.39, 10.79], [6.1, 2.52, 3.32], [10.32, 10.35, 7.21], [9.5, 7.5, 11.34], [9.73, 2.98, 1.59], [11.66, 6.28, 3.07], [2.7, 10.39, 7.72], [2.02, 5.66, 9.42], [7.71, 8.5, 4.22]], "W": [[5.55, 8.76, 8.12], [5.23, 0.07, 3.11], [8.8, 3.51, 8.08], [11.41, 5.02, 8.24], [5.1, 11.52, 7.35], [8.32, 8.17, 6.72], [8.04, 6.05, 3.97], [0.58, 0.26, 6.98], [7.6, 2.25, 10.7], [11.46, 2.27, 8.37], [5.7, 4.92, 3.84], [3.95, 10.75, 9.88], [7.4, 4.1, 1.8], [0.12, 9.11, 3.11], [2.08, 2.39, 5.6], [2.59, 3.49, 1.0], [9.32, 8.2, 2.24], [10.3, 11.15, 2.05], [3.67, 3.44, 3.41], [5.81, 9.84, 5.13], [7.41, 8.05, 9.86], [9.87, 1.49, 3.7], [2.68, 1.15, 2.78], [4.74, 5.93, 1.56], [7.75, 1.42, 2.01], [1.23, 10.96, 1.58], [7.21, 0.52, 4.95], [11.04, 7.86, 7.2], [6.26, 11.53, 0.39], [1.98, 9.38, 11.27], [3.64, 3.74, 10.1], [0.23, 1.74, 1.25], [0.52, 10.0, 8.95], [8.13, 5.17, 10.65], [2.35, 5.61, 2.74], [3.02, 9.93, 3.67], [0.21, 7.18, 0.77], [2.64, 6.45, 11.61], [0.83, 3.22, 3.43], [10.17, 2.88, 10.71], [9.36, 5.5, 6.32], [4.91, 2.14, 1.01], [9.63, 10.23, 4.77], [3.15, 11.61, 5.55], [10.99, 9.57, 0.12], [5.73, 8.99, 2.17], [9.64, 9.56, 9.52], [2.47, 1.17, 8.75], [4.88, 1.95, 5.37], [9.49, 5.62, 1.41], [0.24, 7.55, 9.83], [0.21, 4.5, 1.18], [0.46, 5.35, 5.49], [5.98, 7.03, 5.81], [5.27, 6.38, 10.27], [10.11, 4.42, 3.74], [1.75, 6.94, 7.26], [7.05, 6.86, 0.75], [10.33, 7.55, 4.74], [0.03, 0.32, 10.72], [5.16, 1.43, 9.9], [7.0, 1.69, 7.66], [4.26, 2.83, 7.61], [0.48, 0.26, 4.2], [9.57, 0.97, 6.36], [3.45, 5.18, 5.54], [6.19, 3.94, 9.14], [7.05, 6.16, 8.09], [6.92, 11.0, 9.68], [5.06, 8.79, 11.29], [6.28, 4.32, 6.41], [4.25, 5.85, 7.88], [7.99, 9.51, 0.32], [8.05, 3.05, 5.03], [9.35, 0.61, 8.92], [3.66, 8.53, 6.25], [7.73, 10.66, 7.22], [2.84, 8.26, 1.8], [1.94, 3.96, 7.66], [10.97, 3.09, 5.93], [4.43, 7.41, 3.82], [3.84, 10.81, 1.11], [1.74, 7.5, 4.52], [1.09, 3.23, 10.48], [9.1, 0.26, 11.55], [2.62, 1.07, 11.46], [7.78, 10.65, 2.77], [9.49, 6.63, 8.91], [3.11, 8.1, 9.23], [0.92, 9.64, 5.84]]}}, "density": {"method": "The volume that VASP's r²SCAN gave after the learned potential's quench.", "known_error": "Against 31 measured amorphous metals it was 3% high on average, and its root-mean-square error in a change was 9%.", "g_per_cm3": 17.4}, "resistivity": {"method": "Calculated by the Kubo–Greenwood formula, in r²SCAN without spin, by our plane-wave PAW DFT code, at 500 eV on a shifted 3×3×3 mesh. The formula's delta function is broadened to a half-width of 0.1 eV at 1/e of its height. The conductivity is averaged over the axes. The structure is VASP's relaxed one, with no thermal motion, so the temperature enters only by the Fermi function. Spin–orbit coupling, localisation beyond the cell, and a real sample's impurities, voids and surfaces are left out.", "known_error": "It narrowly missed our bar on 93 measured amorphous metals with under 40% of Mn, Fe and Co. It was about 10% low on average, and the root-mean-square error of the logarithm was 26% (32% among films), against 53% for one constant. By a split made afterwards, the 71 that are based on transition metals give 21% against 28%, with 83% of clearly different pairs in the right order, where our bar is 85%. All ten that measure over 300 µΩ cm came out at 0.4 to 0.7 of that. Only one of the 93 held nitrogen, and none was a boride or phosphide of an early transition metal.", "at_300_k_microohm_cm": 149.0, "at_other_broadenings_microohm_cm": {"0.05 eV": 155.0, "0.2 eV": 148.0, "0.4 eV": 142.0}, "notes_on_the_results": {"cautions": ["Among the checked alloys that were calculated at 100 to 200 µΩ cm, one constant did as well as this method (22%), so a small difference from another such alloy may not be real."]}}, "density_of_states": {"method": "Our sums over the same levels, in r²SCAN without spin, by our plane-wave PAW DFT code, each broadened by exp(−x²/s²) with s = 0.15 eV, and counting both spins.", "known_error": "It wasn't checked against measurements. A measured Sommerfeld coefficient is larger than the bare one, by the electrons' coupling to vibrations and spins.", "at_the_fermi_level_per_ev_and_atom": 0.6}, "run_times": ["r²SCAN ground state and Kubo–Greenwood sums in our DFT code (100 atoms): 270 s on 16 vCPUs (AMD EPYC)."]}